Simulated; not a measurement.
{"series": "2 H at the O vacancy of amorphous In₂O₃ in a stack of amorphous HfO₂ on amorphous In₂O₃, by its depth at interface 1, amorphous In₂O₃ under amorphous HfO₂", "what_changes": "its depth, and with it the local bonds and strain, which differ from site to site", "about": "These values are gathered from the members' own records, and the series may have further members that aren't given here. A pair of members is compared in the methods that have both. The methods disagree on it if two put it in opposite orders, each by more than any stated margin, and it's otherwise too close to tell if one is within that margin. Signs are counted likewise. A percentage is null where the mean size is within the margin. Agreement between methods doesn't show that they're right.", "quantities": [{"quantity": "the binding energy against the free atoms or radicals, in eV, with the Fermi level at mid-gap in amorphous In₂O₃", "methods_and_checks": ["Plane-wave PAW DFT, with waves that fade out about a cutoff of 510 eV and end at 561, the one k-point (¼, ¼, ¼) and 0.01 eV of Gaussian smearing. The meta-GGA r²SCAN and the screened hybrid HSE06 each relaxed all the atoms, at a fixed lattice. The learned potential PET-MAD proposed the forms. Each defect is in its lowest held charge, and a group such as OH is whole unless a note says otherwise. A layer's band edges are calculated apart, in the same functional on a k-mesh, and lined up by the potential at its inner atoms. They are the bulk material's, and lack a thin layer's confinement, though a monolayer's are those of the lone sheet. A crystal's have r²SCAN's shift from spin–orbit coupling, which nothing else has, and a glass's lie in the tails of its bands. Against 10 measured activation energies of H₂'s reaction with dangling bonds and of the H's loss, with zero-point terms, HSE06 was 0.35 eV off on average (16% of their size). That missed our marks, but beat predicting no change between like cases. The others' mean misses were: HISS 0.36 eV (17%), r²SCAN 0.39 eV (18%). At the Si and Ge of a channel, its barriers counted from H₂ in the gas were on average 0.33 eV too low (21%), and its energies to free an H atom 0.48 eV too high (18%). Some of the measured barriers count from H₂ dissolved in the oxide, which could move that first error by 0.1 eV (6%) either way. Those are all in Si, SiGe, SiC or SiO₂, and no other material's, passivant's or step's energy was checked. r²SCAN's anharmonic X–H stretches were on average 2.6% from 12 measured ones, some of them on free surfaces. That failed our check, as it did no better between like cases than predicting no change. Against 10 measured levels of dangling bonds at Si and SiC under SiO₂, HSE06 was 0.58 eV off on average (28% of the gap). That failed our check, as it did no better between like cases than predicting no change. On Si its +1/0 levels were on average 0.31 eV too low (28%), and its 0/−1 levels 0.13 eV too high (12%). On SiC those of a C adatom over a second-layer C, which may not be the measured centre, were 2.01 eV too high (62%). Against 46 measured levels of main-group defects in bulk crystals, placed in the middle of such stacks' channels, HSE06 gave a value for 43, and was 0.13 eV off on average (7% of the gap). That missed our marks, but beat predicting no change between like cases. Against 24 measured levels of transition metals placed likewise, HSE06 was 0.18 eV off on average (13% of the gap). That passed our check. Against 9 measured levels in insulators, which are less surely assigned, HSE06 gave a value for 7, and was 0.54 eV off on average (8% of the insulator's calculated gap), mostly too low. That missed our marks, but beat predicting no change between like cases. Against 36 measured valence offsets at insulators, HSE06 was 0.73 eV off on average (36% of their size), mostly too low. That missed our marks, but beat predicting no change between like cases. HSE06's isotropic hyperfine couplings were a median of 22% from 9 measured ones. That missed our marks, but beat predicting no change between like cases."], "members": [{"member": "at a depth of 0.6 Å (O237, which was bonded to two In and one Hf)", "note": "At mid-gap HSE06 has the charge +2 when bare, and +4 with the passivant. In HSE06's charge +4 the passivant has left the vacancy's neighbours, and bonds only to O197 and O220. That charge's energies and levels are those of the open vacancy with the passivant beside it. In HSE06's charge +3 the passivant has left the vacancy's neighbours, and bonds only to O220 and O190. That charge's energies and levels are those of the open vacancy with the passivant beside it. In HSE06's charge +2 the passivant has left the vacancy's neighbours, and bonds only to O220 and O190. That charge's energies and levels are those of the open vacancy with the passivant beside it. Bare: In r²SCAN charge +2 lies 0.82 eV lower, by its relaxation alone, once the defect has moved to a site nearby, which isn't counted here. With the passivant: In HSE06 these atoms have left their sites in the clean stack, by up to 1.5 Å: in charge +4, O220. The energies and levels of such a charge include that rearrangement. With the passivant: In HSE06's charge +4 the stack has rebonded well beyond the defect, and an atom over 5 Å away has moved by over 1 Å. Its energy and levels include that rearrangement.", "HSE06": 9.55}, {"member": "at a depth of 1.3 Å (O91, which was bonded to three In and one Hf)", "note": "At mid-gap HSE06 has the charge +2 when bare, and +4 with the passivant. In HSE06's charge +4 the passivant has left the vacancy's neighbours, and bonds only to O217 and O225. That charge's energies and levels are those of the open vacancy with the passivant beside it. Bare: In r²SCAN charge +2 lies 0.88 eV lower, by its relaxation alone, once the defect has moved to a site nearby, which isn't counted here. With the passivant: In r²SCAN charge +4 lies 0.63 eV lower, by its relaxation alone, once the defect has moved to a site nearby, which isn't counted here.", "HSE06": 7.59, "HISS": 7.68, "r²SCAN": 7.02}, {"member": "at a depth of 2.4 Å (O130, which was bonded to four In)", "note": "At mid-gap HSE06 has the charge +2 when bare, and +4 with the passivant. In HSE06's charge +4 the passivant has left the vacancy's neighbours, and bonds only to O202 and O107. That charge's energies and levels are those of the open vacancy with the passivant beside it. With the passivant: In r²SCAN charge +4 lies 0.25 eV lower, by its relaxation alone, once the defect has moved to a site nearby, which isn't counted here. With the passivant: In charge +2 the atoms ended in different forms in HSE06 and r²SCAN, so part of their difference is one of structure.", "HSE06": 7.51, "HISS": 7.66, "r²SCAN": 6.94}, {"member": "at a depth of 6.5 Å (O86, which was bonded to four In)", "note": "At mid-gap HSE06 has the charge +2 when bare, and +4 with the passivant. In HSE06's charge +4 the passivant has left the vacancy's neighbours, and bonds only to O220 and O85. That charge's energies and levels are those of the open vacancy with the passivant beside it. With the passivant: In r²SCAN charge +4 lies 0.95 eV lower, by its relaxation alone, once the defect has moved to a site nearby, which isn't counted here. With the passivant: In HSE06 these atoms have left their sites in the clean stack, by up to 1.5 Å: in charge +2, O57. The energies and levels of such a charge include that rearrangement. With the passivant: In HSE06's charge +4 the stack has rebonded well beyond the defect, and an atom over 5 Å away has moved by over 1 Å. Its energy and levels include that rearrangement.", "HSE06": 9.1, "HISS": 9.44, "r²SCAN": 8.34}]}, {"quantity": "the energy that passivation takes up, in eV, with atoms exchanged with their elements and the Fermi level at mid-gap in amorphous In₂O₃", "methods_and_checks": ["Plane-wave PAW DFT, with waves that fade out about a cutoff of 510 eV and end at 561, the one k-point (¼, ¼, ¼) and 0.01 eV of Gaussian smearing. The meta-GGA r²SCAN and the screened hybrid HSE06 each relaxed all the atoms, at a fixed lattice. The learned potential PET-MAD proposed the forms. Each defect is in its lowest held charge, and a group such as OH is whole unless a note says otherwise. A layer's band edges are calculated apart, in the same functional on a k-mesh, and lined up by the potential at its inner atoms. They are the bulk material's, and lack a thin layer's confinement, though a monolayer's are those of the lone sheet. A crystal's have r²SCAN's shift from spin–orbit coupling, which nothing else has, and a glass's lie in the tails of its bands. Against 10 measured activation energies of H₂'s reaction with dangling bonds and of the H's loss, with zero-point terms, HSE06 was 0.35 eV off on average (16% of their size). That missed our marks, but beat predicting no change between like cases. The others' mean misses were: HISS 0.36 eV (17%), r²SCAN 0.39 eV (18%). At the Si and Ge of a channel, its barriers counted from H₂ in the gas were on average 0.33 eV too low (21%), and its energies to free an H atom 0.48 eV too high (18%). Some of the measured barriers count from H₂ dissolved in the oxide, which could move that first error by 0.1 eV (6%) either way. Those are all in Si, SiGe, SiC or SiO₂, and no other material's, passivant's or step's energy was checked. r²SCAN's anharmonic X–H stretches were on average 2.6% from 12 measured ones, some of them on free surfaces. That failed our check, as it did no better between like cases than predicting no change. Against 10 measured levels of dangling bonds at Si and SiC under SiO₂, HSE06 was 0.58 eV off on average (28% of the gap). That failed our check, as it did no better between like cases than predicting no change. On Si its +1/0 levels were on average 0.31 eV too low (28%), and its 0/−1 levels 0.13 eV too high (12%). On SiC those of a C adatom over a second-layer C, which may not be the measured centre, were 2.01 eV too high (62%). Against 46 measured levels of main-group defects in bulk crystals, placed in the middle of such stacks' channels, HSE06 gave a value for 43, and was 0.13 eV off on average (7% of the gap). That missed our marks, but beat predicting no change between like cases. Against 24 measured levels of transition metals placed likewise, HSE06 was 0.18 eV off on average (13% of the gap). That passed our check. Against 9 measured levels in insulators, which are less surely assigned, HSE06 gave a value for 7, and was 0.54 eV off on average (8% of the insulator's calculated gap), mostly too low. That missed our marks, but beat predicting no change between like cases. Against 36 measured valence offsets at insulators, HSE06 was 0.73 eV off on average (36% of their size), mostly too low. That missed our marks, but beat predicting no change between like cases. HSE06's isotropic hyperfine couplings were a median of 22% from 9 measured ones. That missed our marks, but beat predicting no change between like cases."], "members": [{"member": "at a depth of 0.6 Å (O237, which was bonded to two In and one Hf)", "note": "At mid-gap HSE06 has the charge +2 when bare, and +4 with the passivant. In HSE06's charge +4 the passivant has left the vacancy's neighbours, and bonds only to O197 and O220. That charge's energies and levels are those of the open vacancy with the passivant beside it. In HSE06's charge +3 the passivant has left the vacancy's neighbours, and bonds only to O220 and O190. That charge's energies and levels are those of the open vacancy with the passivant beside it. In HSE06's charge +2 the passivant has left the vacancy's neighbours, and bonds only to O220 and O190. That charge's energies and levels are those of the open vacancy with the passivant beside it. Bare: In r²SCAN charge +2 lies 0.82 eV lower, by its relaxation alone, once the defect has moved to a site nearby, which isn't counted here. With the passivant: In HSE06 these atoms have left their sites in the clean stack, by up to 1.5 Å: in charge +4, O220. The energies and levels of such a charge include that rearrangement. With the passivant: In HSE06's charge +4 the stack has rebonded well beyond the defect, and an atom over 5 Å away has moved by over 1 Å. Its energy and levels include that rearrangement."}, {"member": "at a depth of 1.3 Å (O91, which was bonded to three In and one Hf)", "note": "At mid-gap HSE06 has the charge +2 when bare, and +4 with the passivant. In HSE06's charge +4 the passivant has left the vacancy's neighbours, and bonds only to O217 and O225. That charge's energies and levels are those of the open vacancy with the passivant beside it. Bare: In r²SCAN charge +2 lies 0.88 eV lower, by its relaxation alone, once the defect has moved to a site nearby, which isn't counted here. With the passivant: In r²SCAN charge +4 lies 0.63 eV lower, by its relaxation alone, once the defect has moved to a site nearby, which isn't counted here.", "HSE06": -3.06, "HISS": -3.15, "r²SCAN": -2.35}, {"member": "at a depth of 2.4 Å (O130, which was bonded to four In)", "note": "At mid-gap HSE06 has the charge +2 when bare, and +4 with the passivant. In HSE06's charge +4 the passivant has left the vacancy's neighbours, and bonds only to O202 and O107. That charge's energies and levels are those of the open vacancy with the passivant beside it. With the passivant: In r²SCAN charge +4 lies 0.25 eV lower, by its relaxation alone, once the defect has moved to a site nearby, which isn't counted here. With the passivant: In charge +2 the atoms ended in different forms in HSE06 and r²SCAN, so part of their difference is one of structure."}, {"member": "at a depth of 6.5 Å (O86, which was bonded to four In)", "note": "At mid-gap HSE06 has the charge +2 when bare, and +4 with the passivant. In HSE06's charge +4 the passivant has left the vacancy's neighbours, and bonds only to O220 and O85. That charge's energies and levels are those of the open vacancy with the passivant beside it. With the passivant: In r²SCAN charge +4 lies 0.95 eV lower, by its relaxation alone, once the defect has moved to a site nearby, which isn't counted here. With the passivant: In HSE06 these atoms have left their sites in the clean stack, by up to 1.5 Å: in charge +2, O57. The energies and levels of such a charge include that rearrangement. With the passivant: In HSE06's charge +4 the stack has rebonded well beyond the defect, and an atom over 5 Å away has moved by over 1 Å. Its energy and levels include that rearrangement."}]}, {"quantity": "the level +4/+2 with the passivant, in eV over the valence edge of amorphous In₂O₃", "methods_and_checks": ["Plane-wave PAW DFT, with waves that fade out about a cutoff of 510 eV and end at 561, the one k-point (¼, ¼, ¼) and 0.01 eV of Gaussian smearing. The meta-GGA r²SCAN and the screened hybrid HSE06 each relaxed all the atoms, at a fixed lattice. The learned potential PET-MAD proposed the forms. Each defect is in its lowest held charge, and a group such as OH is whole unless a note says otherwise. A layer's band edges are calculated apart, in the same functional on a k-mesh, and lined up by the potential at its inner atoms. They are the bulk material's, and lack a thin layer's confinement, though a monolayer's are those of the lone sheet. A crystal's have r²SCAN's shift from spin–orbit coupling, which nothing else has, and a glass's lie in the tails of its bands. Against 10 measured activation energies of H₂'s reaction with dangling bonds and of the H's loss, with zero-point terms, HSE06 was 0.35 eV off on average (16% of their size). That missed our marks, but beat predicting no change between like cases. The others' mean misses were: HISS 0.36 eV (17%), r²SCAN 0.39 eV (18%). At the Si and Ge of a channel, its barriers counted from H₂ in the gas were on average 0.33 eV too low (21%), and its energies to free an H atom 0.48 eV too high (18%). Some of the measured barriers count from H₂ dissolved in the oxide, which could move that first error by 0.1 eV (6%) either way. Those are all in Si, SiGe, SiC or SiO₂, and no other material's, passivant's or step's energy was checked. r²SCAN's anharmonic X–H stretches were on average 2.6% from 12 measured ones, some of them on free surfaces. That failed our check, as it did no better between like cases than predicting no change. Against 10 measured levels of dangling bonds at Si and SiC under SiO₂, HSE06 was 0.58 eV off on average (28% of the gap). That failed our check, as it did no better between like cases than predicting no change. On Si its +1/0 levels were on average 0.31 eV too low (28%), and its 0/−1 levels 0.13 eV too high (12%). On SiC those of a C adatom over a second-layer C, which may not be the measured centre, were 2.01 eV too high (62%). Against 46 measured levels of main-group defects in bulk crystals, placed in the middle of such stacks' channels, HSE06 gave a value for 43, and was 0.13 eV off on average (7% of the gap). That missed our marks, but beat predicting no change between like cases. Against 24 measured levels of transition metals placed likewise, HSE06 was 0.18 eV off on average (13% of the gap). That passed our check. Against 9 measured levels in insulators, which are less surely assigned, HSE06 gave a value for 7, and was 0.54 eV off on average (8% of the insulator's calculated gap), mostly too low. That missed our marks, but beat predicting no change between like cases. Against 36 measured valence offsets at insulators, HSE06 was 0.73 eV off on average (36% of their size), mostly too low. That missed our marks, but beat predicting no change between like cases. HSE06's isotropic hyperfine couplings were a median of 22% from 9 measured ones. That missed our marks, but beat predicting no change between like cases."], "members": [{"member": "at a depth of 0.6 Å (O237, which was bonded to two In and one Hf)", "note": "In HSE06's charge +4 the passivant has left the vacancy's neighbours, and bonds only to O197 and O220. That charge's energies and levels are those of the open vacancy with the passivant beside it. In HSE06's charge +3 the passivant has left the vacancy's neighbours, and bonds only to O220 and O190. That charge's energies and levels are those of the open vacancy with the passivant beside it. In HSE06's charge +2 the passivant has left the vacancy's neighbours, and bonds only to O220 and O190. That charge's energies and levels are those of the open vacancy with the passivant beside it. Bare: In r²SCAN charge +2 lies 0.82 eV lower, by its relaxation alone, once the defect has moved to a site nearby, which isn't counted here. With the passivant: In HSE06 these atoms have left their sites in the clean stack, by up to 1.5 Å: in charge +4, O220. The energies and levels of such a charge include that rearrangement. With the passivant: In HSE06's charge +4 the stack has rebonded well beyond the defect, and an atom over 5 Å away has moved by over 1 Å. Its energy and levels include that rearrangement."}, {"member": "at a depth of 1.3 Å (O91, which was bonded to three In and one Hf)", "note": "In HSE06's charge +4 the passivant has left the vacancy's neighbours, and bonds only to O217 and O225. That charge's energies and levels are those of the open vacancy with the passivant beside it. Bare: In r²SCAN charge +2 lies 0.88 eV lower, by its relaxation alone, once the defect has moved to a site nearby, which isn't counted here. With the passivant: In r²SCAN charge +4 lies 0.63 eV lower, by its relaxation alone, once the defect has moved to a site nearby, which isn't counted here.", "HSE06": 2.53, "HISS": 3.0, "TASK": 1.8, "r²SCAN": 1.71}, {"member": "at a depth of 2.4 Å (O130, which was bonded to four In)", "note": "In HSE06's charge +4 the passivant has left the vacancy's neighbours, and bonds only to O202 and O107. That charge's energies and levels are those of the open vacancy with the passivant beside it. With the passivant: In r²SCAN charge +4 lies 0.25 eV lower, by its relaxation alone, once the defect has moved to a site nearby, which isn't counted here. With the passivant: In charge +2 the atoms ended in different forms in HSE06 and r²SCAN, so part of their difference is one of structure."}, {"member": "at a depth of 6.5 Å (O86, which was bonded to four In)", "note": "In HSE06's charge +4 the passivant has left the vacancy's neighbours, and bonds only to O220 and O85. That charge's energies and levels are those of the open vacancy with the passivant beside it. With the passivant: In r²SCAN charge +4 lies 0.95 eV lower, by its relaxation alone, once the defect has moved to a site nearby, which isn't counted here. With the passivant: In HSE06 these atoms have left their sites in the clean stack, by up to 1.5 Å: in charge +2, O57. The energies and levels of such a charge include that rearrangement. With the passivant: In HSE06's charge +4 the stack has rebonded well beyond the defect, and an atom over 5 Å away has moved by over 1 Å. Its energy and levels include that rearrangement."}]}]}